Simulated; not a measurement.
{"material": "amorphous Ti₅₄Zr₃₃Ta₁₃ oxide", "family": "amorphous high-κ oxides", "design": {"base": "Ti", "second": "Ta", "second_percent": 13, "third": "Zr", "third_percent": 33, "fourth": null, "fourth_percent": 0, "nitrogen": 0}, "nominal_atomic_percent": {"O": 67.37, "Ta": 4.24, "Ti": 17.62, "Zr": 10.77}, "method": "One cell of this glass, which learned potentials quenched from the melt and DFT then relaxed. One cell's values scatter about the glass's. Springs kept the hot anions from pairing. So fast a quench leaves more disorder than a real glass has, and the composition may really crystallise or unmix. VASP then calculated the cells in r²SCAN+rVV10 at one k-point, without spin. A cell counts as relaxed if no force is over 0.15 eV/Å. A learned potential proposes how the ions follow a strain or a field, and directions in which it slides are pinned. That can leave one cell's modulus a fifth too high. The moduli are Voigt's averages, an upper bound. Neighbours are counted within 1.32 times the cation's usual distance to its three nearest anions, and their means are over the cations. The mean bond length averages each kind of bond's median. The formation energy is from the elements' crystals and molecules, whose runs had their own cutoff and k-meshes, with no correction. The electrons' responses are plain r²SCAN's. The spectrum is of independent electrons on a finer mesh, with the empty bands raised by HSE06's shift. Tauc's line is fitted where α is 30,000 to 200,000 per cm, and no gap is given where it ends well below the cells' lowest transitions. The index is at 633 nm, from ε∞ in a finite field, with that spectrum's dispersion.", "check_against_measurements": {"summary": "Against measurements on dense films and bulk glasses of oxides and oxynitrides, this method's mean error, and its root-mean-square error in a change, were: density 1% low and 5% (45 cases); Young's modulus 18% low and 21% (29 cases); index 1% high and 3% (34 cases); dielectric constant κ 3% low and 37% (76 cases); Tauc gap 13% low and 23% (31 cases, and 1 with no value). Over amorphous materials of all sorts, they were 1% high and 2% for 50 bond lengths, and 1% high and 13% for 53 coordination numbers. No formation energy or thermal conductivity was compared.", "properties": {"density": {"bar": "met", "least_change_taken_as_resolved": "12%"}, "Young's modulus": {"bar": "missed, with an error in a change of 21% (23% among films), against a bar of 11% and 64% for predicting no change", "least_change_taken_as_resolved": "26%"}, "refractive index": {"bar": "missed, with an error in a change of 4.1% among films, against a bar of 3.5% and 19% for predicting no change", "least_change_taken_as_resolved": "7%"}, "dielectric constant κ": {"bar": "missed, with an error in a change of 37% (45% among films), against a bar of 15% and 90% for predicting no change", "least_change_taken_as_resolved": "57%"}, "Tauc gap": {"bar": "missed, with an error in a change of 23%, against a bar of 9% and 39% for predicting no change", "least_change_taken_as_resolved": "26%"}, "mean bond length": {"bar": "missed, with an error in a change of 2.7% among films, against a bar of 2% and 22% for predicting no change", "least_change_taken_as_resolved": "4%"}, "mean coordination number": {"bar": "missed, with an error in a change of 13% (15% among films), against a bar of 10% and 69% for predicting no change", "least_change_taken_as_resolved": "17%"}}}, "known_limit": "In the comparison with measurements, five of nine films with much La or Zr had a calculated κ of 1.6 to 1.8 times the measured one, though two of LaLuO₃ had a third too little. So a rise in κ that comes from adding either may not be real.", "atoms_in_the_cell": {"O": 68, "Ta": 4, "Ti": 18, "Zr": 11}, "density_g_per_cm3": 4.983, "youngs_modulus_gpa": 113.127, "mean_coordination": 5.939, "mean_bond_length_angstrom": 2.01, "formation_energy_ev_per_atom": -3.374, "bulk_modulus_gpa": 109.578, "shear_modulus_gpa": 42.595, "failures": [], "structure_from_the_learned_potential": {"cubic_cell_side_angstrom": 10.703, "positions_angstrom": {"O": [[8.928, 1.693, 4.929], [3.427, 6.413, 6.588], [1.082, 0.396, 2.372], [0.937, 8.642, 1.747], [8.91, 4.754, 2.727], [7.157, 5.705, 10.098], [6.66, 2.137, 6.574], [4.923, 1.473, 8.949], [7.522, 8.168, 9.118], [3.672, 2.361, 3.966], [1.44, 10.681, 10.427], [2.404, 9.497, 5.695], [10.174, 0.836, 9.13], [0.399, 7.39, 5.412], [5.912, 0.398, 3.749], [0.549, 5.749, 1.909], [8.355, 7.575, 1.26], [1.796, 8.302, 8.788], [10.643, 1.568, 6.845], [8.323, 2.947, 0.987], [2.577, 2.304, 9.455], [0.208, 4.113, 5.01], [2.619, 4.803, 4.431], [7.845, 1.989, 8.828], [6.401, 5.198, 1.875], [3.75, 0.645, 1.041], [10.457, 2.032, 0.624], [9.587, 7.347, 3.367], [6.678, 4.525, 7.775], [4.633, 8.931, 8.157], [8.98, 10.517, 2.542], [9.986, 2.626, 3.03], [2.336, 0.322, 7.638], [6.198, 9.191, 1.882], [3.888, 4.298, 0.66], [5.022, 7.066, 0.409], [5.557, 7.266, 3.397], [1.569, 3.549, 2.353], [3.284, 8.747, 0.502], [2.14, 2.958, 6.589], [4.063, 9.485, 2.864], [10.673, 3.385, 8.728], [4.315, 1.028, 6.293], [9.005, 3.723, 6.521], [5.516, 2.232, 1.801], [10.283, 10.001, 4.86], [0.951, 5.238, 7.429], [4.597, 5.895, 8.927], [2.193, 6.173, 10.354], [10.382, 7.514, 10.307], [6.984, 0.39, 0.731], [4.41, 3.557, 7.729], [6.253, 6.695, 6.702], [7.598, 8.519, 4.122], [8.516, 7.72, 6.444], [8.07, 5.444, 4.857], [5.22, 4.271, 5.37], [7.73, 10.282, 7.022], [10.634, 9.637, 7.359], [5.308, 9.225, 5.732], [1.093, 3.999, 0.063], [9.32, 6.097, 8.466], [5.942, 3.449, 10.193], [9.571, 5.115, 0.116], [7.122, 3.095, 3.776], [3.088, 6.53, 2.276], [1.128, 1.354, 4.714], [9.128, 9.881, 10.655]], "Ta": [[10.283, 3.917, 1.436], [4.922, 5.284, 6.894], [10.394, 0.762, 3.547], [8.996, 3.641, 4.469]], "Ti": [[10.459, 7.384, 1.651], [0.76, 2.039, 9.803], [4.304, 7.812, 1.966], [0.982, 10.634, 6.28], [9.59, 8.247, 5.039], [6.886, 3.467, 1.963], [5.363, 0.235, 1.985], [5.46, 5.375, 10.502], [6.18, 2.768, 8.348], [3.317, 2.003, 7.647], [5.874, 9.066, 4.008], [2.363, 5.171, 1.293], [2.197, 10.118, 1.261], [2.063, 3.121, 4.092], [3.771, 9.954, 6.715], [8.449, 6.894, 10.003], [0.336, 3.376, 6.884], [8.004, 9.55, 1.386]], "Zr": [[6.701, 8.647, 7.354], [0.435, 5.491, 9.441], [3.51, 7.668, 9.491], [0.208, 9.423, 9.336], [8.639, 1.249, 10.524], [8.566, 1.315, 6.955], [5.444, 2.24, 4.856], [7.571, 6.54, 3.105], [8.114, 5.663, 6.921], [1.694, 5.946, 5.712], [4.257, 2.375, 0.011]]}}, "structure_relaxed_by_dft": {"cubic_cell_side_angstrom": 10.7, "positions_angstrom": {"O": [[8.936, 1.682, 4.945], [3.472, 6.501, 6.621], [1.046, 0.406, 2.335], [0.96, 8.645, 1.714], [8.939, 4.762, 2.737], [7.142, 5.713, 10.038], [6.688, 2.137, 6.593], [4.919, 1.474, 8.942], [7.529, 8.184, 9.131], [3.678, 2.379, 3.989], [1.415, 10.698, 10.397], [2.402, 9.453, 5.71], [10.131, 0.842, 9.095], [0.338, 7.379, 5.425], [5.914, 0.389, 3.745], [0.539, 5.768, 1.864], [8.333, 7.554, 1.242], [1.792, 8.298, 8.789], [10.68, 1.582, 6.833], [8.312, 2.928, 1.005], [2.573, 2.304, 9.44], [0.207, 4.041, 4.991], [2.61, 4.816, 4.504], [7.832, 1.99, 8.862], [6.427, 5.193, 1.846], [3.727, 0.643, 1.052], [10.457, 2.049, 0.596], [9.58, 7.373, 3.341], [6.677, 4.519, 7.761], [4.636, 8.936, 8.165], [8.967, 10.521, 2.528], [9.959, 2.612, 3.015], [2.343, 0.32, 7.619], [6.175, 9.174, 1.874], [3.885, 4.284, 0.674], [5.008, 7.058, 0.41], [5.552, 7.257, 3.381], [1.546, 3.59, 2.388], [3.289, 8.759, 0.503], [2.159, 2.941, 6.56], [4.071, 9.473, 2.894], [10.686, 3.394, 8.708], [4.329, 1.019, 6.3], [9.018, 3.733, 6.524], [5.498, 2.205, 1.79], [10.289, 9.991, 4.856], [0.993, 5.252, 7.408], [4.596, 5.876, 8.939], [2.195, 6.174, 10.353], [10.376, 7.493, 10.3], [6.967, 0.369, 0.719], [4.404, 3.558, 7.745], [6.255, 6.704, 6.732], [7.588, 8.511, 4.103], [8.49, 7.725, 6.438], [8.058, 5.441, 4.854], [5.226, 4.272, 5.385], [7.75, 10.289, 7.033], [10.63, 9.649, 7.353], [5.321, 9.237, 5.74], [1.114, 3.998, 0.064], [9.326, 6.104, 8.453], [5.937, 3.451, 10.206], [9.557, 5.077, 0.089], [7.119, 3.076, 3.762], [3.072, 6.525, 2.298], [1.144, 1.322, 4.693], [9.135, 9.864, 10.665]], "Ta": [[10.282, 3.918, 1.439], [4.926, 5.294, 6.916], [10.367, 0.767, 3.552], [8.983, 3.63, 4.473]], "Ti": [[10.458, 7.4, 1.64], [0.757, 2.038, 9.771], [4.283, 7.802, 1.963], [0.994, 10.625, 6.258], [9.549, 8.261, 5.029], [6.862, 3.44, 1.947], [5.348, 0.215, 1.995], [5.473, 5.361, 10.518], [6.195, 2.771, 8.35], [3.33, 2.003, 7.647], [5.847, 9.048, 4.007], [2.365, 5.162, 1.286], [2.17, 10.135, 1.241], [2.065, 3.132, 4.131], [3.774, 9.938, 6.732], [8.444, 6.894, 9.998], [0.36, 3.393, 6.856], [7.982, 9.536, 1.383]], "Zr": [[6.7, 8.662, 7.365], [0.44, 5.486, 9.429], [3.515, 7.66, 9.491], [0.193, 9.406, 9.324], [8.644, 1.233, 10.542], [8.612, 1.316, 7.009], [5.46, 2.242, 4.879], [7.576, 6.524, 3.098], [8.118, 5.668, 6.918], [1.749, 6.048, 5.743], [4.252, 2.361, 0.012]]}}, "run_times": ["melt and quench on the learned potential PET-MAD-S 1.6 (with VASP's single points, to correct its pressure), 6 runs (98 to 102 atoms): 4,246 to 8,741 s each on 4 vCPUs (AMD EPYC).", "r²SCAN+rVV10 relaxation in VASP, 6 runs (98 to 102 atoms): 536 to 5,317 s each on 16 vCPUs (AMD EPYC, Intel Xeon).", "r²SCAN response to a field in VASP, 4 runs (98 to 101 atoms): 1,567 to 2,897 s each on 16 vCPUs (AMD EPYC).", "r²SCAN+rVV10 force constants in VASP, 4 runs (98 to 101 atoms): 576 to 1,031 s each on 16 vCPUs (AMD EPYC).", "r²SCAN+rVV10 elastic constants in VASP, 6 runs (98 to 102 atoms): 1,124 to 2,695 s each on 16 vCPUs (AMD EPYC).", "HSE06 levels in VASP, 4 runs (98 to 101 atoms): 230 to 385 s each on 16 vCPUs (AMD EPYC, Intel Xeon).", "r²SCAN optical spectrum in VASP, 4 runs (98 to 101 atoms): 812 to 1,403 s each on 16 vCPUs (AMD EPYC)."]}